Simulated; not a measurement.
{"formula": "Cu3Mg3(AsO4)4", "space_group": "P2_1/c", "property": "relaxed structure and formation energy", "method": {"name": "r²SCAN", "program": "dft", "known_error": "On oxides and halides in our tests, it missed measured formation enthalpies by 0.07 eV per atom and volumes by 1% on average. Its competing phases and elements may have used any of our builds. Put on one zero, their energies agreed within 0.13 meV per atom in nine of ten, but about one magnetic run in fifty ended in another state."}, "notes": ["The hull is built from a list of measured and predicted phases of these elements, in the same method. Most of those were relaxed by a learned potential and then loosely by DFT, which in a few left the potential's cell as it was.", "In our tests the cohesive energies of 22 transition metals missed by 0.4 eV per atom on average, and a compound carries its elements' errors in proportion.", "A label such as Cu1 counts that element's sites, in the structure's order.", "The formation energy is relative to fcc Cu, hcp Mg, black As (not its usual form) and O₂ molecules.", "Our list of phases has no other structure of this formula, so none was compared.", "The relaxed crystal is itself among the listed phases, one from the Materials Project.", "r²SCAN can choose the wrong magnetic order, or give one to a crystal that really has none."], "caution": "Some of these results are doubtful; see the notes after them.", "values": {"formation_energy_eV_per_atom": -1.642, "energy_above_hull_meV_per_atom": 15, "cohesive_energy_eV_per_atom": 4.48, "band_gap_eV": 1.3, "gap_is_direct": false, "least_direct_gap_eV": 1.49, "density_g_per_cm3": 4.36, "volume_Å3_per_atom": 11.99, "magnetic_order": "ferrimagnetic", "kind_of_order_is_decided_in_this_method": false, "net_moment_μB_per_formula_unit": 1.0, "dimensions_of_bonding": 3, "is_polar": false, "nearest_neighbours_Å": {"As–O": 1.64, "Cu–O": 1.91, "Mg–O": 1.94}, "neighbours": {"Cu1": "4 O (2 at 1.92 and 2 at 1.96 Å) [CuO₄ square, angles 83 to 97°]", "Cu2": "5 O at 1.91 to 2.10 Å [CuO₅ trigonal bipyramid]", "Mg1": "6 O (2 at 1.98, 2 at 2.06 and 2 at 2.18 Å) [MgO₆ octahedron, angles 81 to 99°]", "Mg2": "5 O at 1.94 to 2.18 Å", "As1 and As2": "4 O at 1.64 to 1.75 Å [AsO₄ tetrahedron, angles 103 to 116°]", "O1, O4, O5, O6 and O8": "1 As at 1.69 to 1.72 Å, 1 Cu at 1.91 to 2.10 Å and 1 Mg at 2.03 to 2.18 Å", "O2": "1 As at 1.75 Å, 2 Cu at 1.96 and 2.10 Å and 1 Mg at 2.16 Å", "O3 and O7": "1 As at 1.64 to 1.65 Å and 1 Mg at 1.94 to 1.98 Å"}, "shortest_distances_of_other_pairs_Å": {"Cu–Mg": 3.01, "Cu–Cu": 3.58}, "lowest_mixture_of_other_formulas": [{"formula": "Mg2As2O7", "space_group": "C2/m", "share_of_atoms": 0.635, "formation_energy_eV_per_atom": -2.047, "structure_is_from": "the Materials Project"}, {"formula": "Cu3(AsO4)2", "space_group": "P-1", "share_of_atoms": 0.25, "formation_energy_eV_per_atom": -1.077, "structure_is_from": "the Materials Project"}, {"formula": "CuO", "space_group": "C2/c", "share_of_atoms": 0.115, "formation_energy_eV_per_atom": -0.771, "structure_is_from": "the Materials Project"}], "energy_above_that_mixture_meV_per_atom": 15}, "structure": {"cell": {"a": 8.538, "b": 5.064, "c": 15.556, "beta": 112.03}, "sites": [["Cu", "2a", 0, 0, 0], ["Cu", "4e", 0.2973, 0.0022, 0.6231], ["Mg", "2d", 0.5, 0, 0.5], ["Mg", "4e", 0.1861, 0.5446, 0.7096], ["As", "4e", 0.085, 0.4983, 0.899], ["As", "4e", 0.4636, 0.5122, 0.3503], ["O", "4e", -0.0023, 0.195, 0.1052], ["O", "4e", 0.0697, 0.7089, 0.089], ["O", "4e", 0.1028, 0.0899, 0.3015], ["O", "4e", 0.2579, 0.068, 0.494], ["O", "4e", 0.3117, 0.5954, 0.2444], ["O", "4e", 0.3464, 0.109, 0.1536], ["O", "4e", 0.4069, 0.6805, 0.4245], ["O", "4e", 0.4775, 0.1831, 0.3693]], "relaxed_in": "r²SCAN", "before_relaxation": {"source": "a calculated one from the Materials Project", "space_group": "P2_1/c", "cell": {"a": 8.724, "b": 5.086, "c": 15.743, "beta": 113.28}, "sites": [["Cu", "2a", 0, 0, 0], ["Cu", "4e", 0.2918, 0.0102, 0.6214], ["Mg", "2d", 0.5, 0, 0.5], ["Mg", "4e", 0.2046, 0.5254, 0.7228], ["As", "4e", 0.0785, 0.5036, 0.8993], ["As", "4e", 0.4585, 0.504, 0.3485], ["O", "4e", 0.0006, 0.1791, 0.1082], ["O", "4e", 0.0732, 0.6948, 0.0812], ["O", "4e", 0.087, 0.0969, 0.3004], ["O", "4e", 0.2608, 0.061, 0.4937], ["O", "4e", 0.3038, 0.5961, 0.2414], ["O", "4e", 0.3506, 0.0992, 0.1537], ["O", "4e", 0.4075, 0.6759, 0.4247], ["O", "4e", 0.4565, 0.167, 0.3613]]}}, "notes_on_the_results": {"notes": ["DFT reaches this structure both by itself and after a learned potential has taken the relaxation's first steps. No distortion of lower symmetry was looked for, except any that an order of spins or orbitals brings, so the crystal may be unstable against one.", "Through its 4 O, Cu1 shares edges with 2 Mg, and corners with 2 Cu (Cu–O–Cu 125°) and 4 As. Through its 5 O, Cu2 shares edges with 2 Mg, and corners with 1 Cu (Cu–O–Cu 125°), 1 Mg and 5 As. Through its 6 O, Mg1 shares edges with 2 Cu, and corners with 6 As. Through its 5 O, Mg2 shares edges with 2 Cu, and corners with 1 Cu and 5 As. Through its 4 O, As1 shares corners with 4 Cu and 4 Mg. Through its 4 O, As2 shares corners with 3 Cu and 4 Mg.", "The magnetic order is undecided, since the lowest states are too close to rank with confidence.", "The gap depends on the order: in r²SCAN and on the same k-points, another state, with opposed spins and no net moment, has a gap that is 0.20 eV wider.", "The band gap runs from the top of the valence bands at the zone-boundary point k = (0.5, 0.5, 0) in the minority spin to the bottom of the conduction bands at the zone-boundary point k = (0.5, 0.5, 0) in the other. The least direct gap within one spin lies at a point near k = (0.34, 0.46, 0.19). Here k is in the reciprocal axes of the conventional cell.", "Without a U, the gap in r²SCAN of a compound with moments on an open d shell can be several times too narrow."]}, "run_times": {"relaxation_and_ground_state": ["The learned potential PET-MAD, first guess at the structure, which DFT may not use (52 atoms): 22 s on 4 vCPUs (AMD EPYC).", "r²SCAN single point, 32 runs: from 12 s (52 atoms, 18 k-points, light settings) to 3.0 min (104 atoms, 32 k-points, spin-polarised) on 16 vCPUs, summing to 26 min.", "r²SCAN relaxation, 2 runs (52 atoms, spin-polarised, 7 steps): 43 s (12 k-points) and 69 s (18 k-points) on 16 vCPUs (Intel Xeon).", "r²SCAN single point with band energies, 3 runs (52 atoms, 64 k-points, spin-polarised): from 86 s (bands at 23 k-points) to 2.1 min (bands at 26 k-points) on 16 vCPUs (Intel Xeon), summing to 5.0 min.", "Together these used 8.7 vCPU-hours."]}}